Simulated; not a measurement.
{"formula": "BiCuW2O8", "space_group": "P-1", "property": "refractive index and optical absorption", "method": {"name": "r²SCAN by independent particles, moved to HSE06's gap, without excitons, local fields, phonons or spin–orbit coupling", "program": "dft", "known_error": "In our tests on 54 crystals with direct gaps over 1.2 eV, it missed the refractive index measured below the gap by 3% on average, while Abbe numbers were about a quarter too high, and absorption near the edge was often only half the measured."}, "notes": ["If p, d or f levels of Bi and W form a band edge, spin–orbit coupling mixes them, which can brighten a weak or forbidden transition, though not one that parity forbids, and can shrink the spread between polarisations.", "The onsets share the error of HSE06's gap. In our tests on 25 oxides of early transition metals to which it gave 2 to 4 eV, HSE06 missed the measured gap, mostly an edge of absorption, by 0.4 eV on average, and was usually too wide.", "Coordinates of k are in the reciprocal axes of the conventional cell.", "The remaining notes are on the crystal's structure and ground state.", "A measured crystal that otherwise matches it is reported with a distortion to a lower symmetry, which the calculated one lacks.", "r²SCAN binds monovalent Cu in oxides too weakly against divalent Cu and the metal, by about 0.1 eV for each Cu atom in our test against measurement. So it makes Cu₂O unstable against CuO and Cu, though the real one is stable.", "r²SCAN puts Cu's and Ag's filled d levels too high, so such a compound's gap is typically 0.8 to 1.5 eV too narrow, and can close.", "With spin–orbit coupling a gap in r²SCAN is usually too narrow, so it needn't be nearer the real one than the gap without."], "caution": "Some of these results are doubtful; see the notes after them.", "values": {"refractive_index_at_long_wavelengths": 2.37, "electronic_permittivity": 5.64, "refractive_index_at_589_nm": 2.56, "refractive_index_at_589_nm_by_polarisation": {"at 14° from c": 2.3, "at 13° from a": 2.59, "at 33° from b": 2.78}, "birefringence_at_long_wavelengths": 0.335, "birefringence_at_589_nm": 0.484, "abbe_number": null, "onset_of_direct_absorption_at_1_per_μm_eV": 2.56, "onset_above_band_gap_eV": 0.2, "onset_of_direct_absorption_at_10_per_μm_eV": 2.77, "direct_absorption_at_589_nm_per_μm": 0, "efficiency_of_an_ideal_solar_cell_0.5_μm_thick_by_direct_absorption_percent": 10.9}, "structure": {"cell": {"a": 5.01, "b": 6.052, "c": 6.161, "alpha": 109.45, "beta": 92.08, "gamma": 112.49}, "sites": [["Bi", "1a", 0, 0, 0], ["Cu", "1f", 0.5, 0, 0.5], ["W", "2i", 0.2443, 0.4767, 0.6667], ["O", "2i", 0.003, 0.254, 0.7759], ["O", "2i", 0.032, 0.6899, 0.6623], ["O", "2i", 0.4608, 0.2968, 0.5227], ["O", "2i", 0.4965, 0.7255, 0.9244]], "relaxed_in": "r²SCAN", "starting_structure": "a measured one from the Crystallography Open Database"}, "ground_state": {"method": "r²SCAN", "program": "dft", "energy_above_hull_meV_per_atom": 28, "magnetic_order": "none"}, "notes_on_the_results": {"notes": ["Every transition is moved up by 1.01 eV, which makes the least direct gap 2.44 eV, as in HSE06. The band gap in HSE06 is 2.37 eV, and without phonons nothing is absorbed between the two.", "The transition across r²SCAN's least direct gap, at a point near k = (−0.36, 0.44, 0.12), is weak: its Kane energy 2|p|²/m is 0.01 eV, as a mean over polarisations. The first transition at that point whose mean Kane energy is 1 eV or more lies 2.11 eV higher.", "Some polarisation reaches 1 per μm at 2.54 eV, and at 2.65 eV all of them do, a spread of 0.11 eV. The first polarisation lies at 47° from a and the last at 38° from c, 87° apart.", "Up to 9 eV, the mean ε₂, smoothed, has peaks of 4.3 at 3.3 eV and 7.0 at 6.1 eV.", "The mean index rises by 0.3171 from 656 to 486 nm, for an Abbe number of 4.9, which doesn't count, since the crystal absorbs at or near those wavelengths.", "Sunlight (AM1.5G) offers 8.0 mA/cm² above the band gap of 2.37 eV, of which a film 500 nm thick on a mirror, with no reflection at its front, absorbs 5.7 by direct transitions. With only the radiative loss of a perfect absorber with that gap, a film's efficiency would be 10.9%.", "Spin–orbit coupling, which is left out, narrows the least direct gap by 0.63 eV, and may move the onsets by as much. The absorption at 589 nm could then be much stronger. A solar cell's efficiency could be far from this one.", "The remaining notes are on the crystal's structure and ground state.", "The crystal's relaxation began in space group P1 with 12 atoms in the primitive cell, and ended within 0.03 Å of the higher symmetry of space group P-1."]}, "run_times": {"this_property": ["HSE06 single point with band energies (12 atoms, 120 k-points, bands at 5 k-points): 48 s on 16 vCPUs (AMD EPYC).", "r²SCAN single point with independent-particle optics, 2 runs (12 atoms, 120 k-points): 34 s (1 k-point for the optics, 26 empty bands) and 16 min (46 empty bands) on 4 vCPUs (AMD EPYC).", "Together these used 80 vCPU-minutes."]}}